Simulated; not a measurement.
{"material": "amorphous SiO₂/largely crystalline HfO₂ with an oxide layer of 75% Ti and 25% Tc", "family": "dipole layers between amorphous silica and largely crystalline hafnia", "design": {"dopant": "Tc", "codopant": "Ti", "share": 75}, "added_cations_1e14_per_cm2": {"Tc": 1.81, "Ti": 5.44}, "method": "Learned potentials made this structure. NEP89 quenched the two films, and PET-MAD relaxed them, and then, with every mass set to 25 u, melted the middle of the stack at 5000 K, held it at 3200 K for 4.5 ps, cooled it to 1400 K in 9 ps and then to 100 K, and relaxed it. r²SCAN at 500 eV (PAW, Γ point, dipole correction) then relaxed it for up to 12 steps, towards 0.12 eV/Å. Atoms tagged 0 stayed where the potentials put them, and those tagged 2 moved as one body. The undoped stacks' and crystalline oxides' values were calculated beforehand in the DFT code, with the same PAW files. A threshold shift is the vacuum step of a blank, which is the same stack with a layer of HfO₂, less this stack's. In trials with Tc alone, no chain of bonds joined the silica to the hafnia in 8 of 11 cells. The shift of such a cell is that of two separate faces with the oxide between them, and not of a bonded gate stack.", "check_against_measurements": "This method missed its check: for six elements, differences between mean shifts were 0.32 V off, where 0.25 was allowed and predicting no change gives 0.44. That supports a large change's direction, and not its size. The other quantities are unchecked. No measured shift was compared for Tc. Measured with Ti alone, in other stacks: about +0.25 V for 1 nm of its oxide (Maeng et al., Applied Physics Letters 96, 082905, 2010).", "limits": "There is no silicon channel, gate metal or fixed charge, and the layer was put at the interface by hand. The potentials have no explicit long-range electrostatics. PET-MAD's energies favour large dipoles more than r²SCAN's do, so it probably exaggerates differences between layers. The slab's free faces can set its gap. The melt's height is fixed by an assumed volume for each oxide, which the added thickness mostly repeats.", "note": "This is one small glass. Its step scatters from glass to glass by 0.6 to 1.2 V, depending on the layer, so only the mean of many is a prediction. A state's shares are as the DFT code divides it among the atoms, and another division would give other shares.", "zero_of_the_shifts": "The blank only adds HfO₂ to HfO₂, which should shift nothing, yet its vacuum step lies 0.26 ± 0.05 V from that of the stack with no layer, for an unknown cause. So the zero of these shifts is unsure by about that much, and those from the blank were mostly more negative than the measured ones.", "threshold_shift_of_all_cells_V": {"mean": -0.349, "standard_error": 0.079, "cells": 114, "mean_from_the_stack_with_no_layer": -0.101}, "r2SCAN": {"vacuum_step_hafnia_less_silica_eV": -1.859, "slab_gap_eV": 2.458, "highest_filled_state_shares": {"O": 0.94, "Si": 0.0, "Hf": 0.05, "Tc": 0.0, "Ti": 0.0}, "lowest_empty_state_shares": {"O": 0.49, "Si": 0.0, "Hf": 0.01, "Tc": 0.46, "Ti": 0.04}, "threshold_shift_V": 0.199, "largest_force_left_eV_per_angstrom": 0.071, "dopants": {"Tc": {"effective_coordination_number": 4.0, "oxygen_bond_angstrom": 1.734, "share_of_its_oxygens_on_Si": 0.0, "share_of_its_oxygens_on_Hf": 0.22}, "Ti": {"effective_coordination_number": 4.3, "oxygen_bond_angstrom": 1.872, "share_of_its_oxygens_on_Si": 0.04, "share_of_its_oxygens_on_Hf": 0.84}}, "Si_O_Si_bridges": 47, "oxygens_on_one_Si": 2, "O_O_bonds": 0}, "structure_from_the_learned_potentials": {"cell_angstrom": [10.5, 10.5, 30.0], "elements": "O O O O O O Si O O O O Si O Si O O O O O O Si Si O O O Si O O Si Si O O Si O O O Si Si O O O Si O Si O Si O O O O O Si Si Si O O Si Si O Si O Si O Si O O O Si O O O Si O Hf Hf O O Hf O Hf Hf O O Hf O O Hf O O O O O Hf Hf Hf O O O O O O Hf O Hf O O O Hf O Hf O Hf Hf Hf O O Hf O O O O O O Hf O O O O O O O O Hf O O O Hf Hf O O Hf Hf O O Tc O O Ti O Ti O Ti O O O O O O Ti O O O Tc Ti O Ti O O O O O", "tags": "011100101001001010101011100101000010110010110100011001110010010011011101122211221122222221111111222122221222111221111121211112221121122121222111111111111111111111111111111", "positions_angstrom": [[5.513, 0.102, 5.652], [9.692, 0.57, 9.92], [10.481, 6.323, 12.24], [6.267, 6.973, 10.339], [1.048, 9.253, 6.416], [4.401, 6.578, 8.54], [4.317, 3.536, 9.765], [0.268, 1.223, 5.611], [8.109, 0.264, 12.035], [9.171, 1.807, 7.597], [7.974, 6.078, 5.483], [6.568, 10.283, 11.847], [6.774, 4.021, 6.461], [9.333, 6.546, 8.225], [9.536, 8.735, 11.301], [2.059, 8.61, 8.73], [1.684, 9.934, 16.936], [5.366, 3.629, 8.543], [9.332, 6.602, 9.834], [2.837, 3.448, 9.103], [5.141, 7.665, 9.441], [8.251, 4.642, 6.262], [4.367, 2.297, 10.848], [7.998, 6.688, 12.182], [0.216, 1.661, 15.578], [6.03, 10.327, 8.666], [4.247, 4.987, 6.498], [6.269, 0.059, 10.25], [10.263, 1.562, 8.75], [2.52, 8.749, 10.263], [8.074, 7.434, 7.67], [4.642, 2.486, 6.244], [9.298, 1.867, 5.977], [9.106, 3.44, 5.54], [2.856, 1.224, 12.984], [2.879, 0.58, 6.151], [9.539, 10.368, 11.39], [1.455, 6.195, 11.582], [4.71, 0.629, 8.126], [7.489, 8.835, 5.556], [4.073, 3.696, 13.026], [4.408, 0.924, 6.536], [1.666, 7.679, 11.056], [3.353, 2.505, 12.139], [7.22, 0.104, 7.613], [4.176, 5.166, 12.3], [5.75, 8.758, 8.429], [9.016, 5.047, 7.651], [2.831, 7.26, 6.595], [1.932, 3.037, 11.513], [2.276, 10.13, 11.049], [1.318, 0.357, 6.532], [1.547, 7.996, 7.322], [1.541, 3.642, 10.059], [2.712, 5.844, 12.54], [1.322, 5.219, 10.294], [7.268, 7.373, 6.237], [4.265, 6.544, 6.918], [6.376, 8.707, 12.275], [5.257, 3.793, 6.93], [1.049, 0.831, 8.068], [6.47, 7.128, 11.94], [5.643, 7.14, 6.276], [7.098, 10.354, 6.001], [5.63, 0.484, 12.962], [4.09, 8.405, 10.416], [0.276, 7.023, 7.605], [1.804, 0.028, 12.575], [4.402, 4.863, 10.713], [0.237, 2.955, 9.424], [8.124, 0.929, 5.339], [9.338, 7.119, 11.38], [2.224, 10.036, 20.98], [0.402, 1.918, 24.23], [0.403, 7.173, 24.228], [5.655, 3.072, 24.652], [0.434, 9.931, 19.143], [7.588, 1.018, 17.165], [9.157, 8.323, 24.653], [9.154, 9.758, 23.124], [0.472, 6.071, 20.452], [1.986, 2.05, 20.622], [2.148, 8.321, 24.654], [7.402, 7.175, 24.233], [7.402, 0.669, 22.644], [3.902, 0.669, 22.642], [2.153, 4.507, 23.132], [5.653, 8.322, 24.661], [9.153, 5.881, 24.602], [5.586, 10.151, 21.036], [3.639, 0.008, 18.845], [2.11, 4.806, 20.763], [2.655, 8.878, 15.518], [0.309, 0.877, 20.592], [7.394, 6.147, 20.578], [4.536, 8.641, 14.833], [7.406, 3.395, 22.837], [3.903, 5.92, 22.646], [0.406, 5.912, 22.649], [9.095, 10.047, 20.946], [0.404, 3.386, 22.839], [3.902, 7.171, 24.233], [5.65, 0.631, 24.598], [2.152, 9.756, 23.123], [0.227, 0.389, 12.374], [0.403, 8.636, 22.83], [2.156, 5.879, 24.603], [5.654, 4.512, 23.127], [8.607, 2.58, 16.416], [2.222, 8.891, 19.181], [5.736, 2.076, 20.613], [5.652, 9.76, 23.129], [9.157, 4.51, 23.131], [9.198, 8.9, 18.727], [7.482, 10.026, 18.799], [9.202, 4.851, 21.081], [3.915, 1.059, 20.603], [9.176, 2.177, 20.935], [2.151, 3.068, 24.66], [7.209, 5.826, 14.901], [3.903, 3.394, 22.842], [4.483, 5.881, 15.807], [3.837, 2.74, 19.123], [4.131, 6.183, 20.55], [6.672, 6.905, 17.363], [9.152, 0.628, 24.597], [3.904, 8.643, 22.844], [0.402, 0.662, 22.645], [0.038, 4.612, 19.101], [4.394, 5.378, 18.653], [7.402, 5.921, 22.649], [5.384, 6.178, 12.721], [7.293, 0.659, 20.528], [9.153, 3.07, 24.657], [5.651, 5.88, 24.601], [7.544, 4.654, 19.235], [7.403, 1.925, 24.226], [5.818, 3.417, 19.095], [7.402, 8.643, 22.842], [2.152, 0.626, 24.595], [3.902, 1.921, 24.228], [1.817, 3.39, 19.012], [2.471, 7.373, 20.502], [3.378, 7.907, 17.756], [9.95, 3.476, 15.36], [0.738, 7.315, 18.774], [0.07, 2.125, 18.804], [0.522, 0.877, 17.12], [5.755, 7.256, 20.453], [5.282, 10.267, 14.669], [9.755, 4.996, 16.369], [3.814, 1.235, 17.454], [1.64, 7.129, 15.975], [1.945, 9.453, 13.778], [9.43, 7.679, 17.111], [5.591, 4.687, 20.962], [3.895, 0.415, 15.784], [7.644, 2.194, 18.967], [0.263, 6.504, 17.05], [8.961, 7.309, 20.073], [1.041, 3.853, 14.915], [6.722, 0.018, 15.672], [6.225, 5.728, 16.244], [9.065, 3.45, 19.632], [2.166, 2.1, 17.395], [3.346, 6.142, 17.308], [6.349, 4.168, 16.965], [9.091, 3.637, 13.942], [5.572, 1.788, 17.574], [9.363, 10.497, 17.222], [1.958, 5.056, 17.621]]}, "structure_after_r2SCAN": {"cell_angstrom": [10.5, 10.5, 30.0], "elements": "O O O O O O Si O O O O Si O Si O O O O O O Si Si O O O Si O O Si Si O O Si O O O Si Si O O O Si O Si O Si O O O O O Si Si Si O O Si Si O Si O Si O Si O O O Si O O O Si O Hf Hf O O Hf O Hf Hf O O Hf O O Hf O O O O O Hf Hf Hf O O O O O O Hf O Hf O O O Hf O Hf O Hf Hf Hf O O Hf O O O O O O Hf O O O O O O O O Hf O O O Hf Hf O O Hf Hf O O Tc O O Ti O Ti O Ti O O O O O O Ti O O O Tc Ti O Ti O O O O O", "tags": "011100101001001010101011100101000010110010110100011001110010010011011101122211221122222221111111222122221222111221111121211112221121122121222111111111111111111111111111111", "positions_angstrom": [[5.513, 0.102, 5.652], [9.687, 0.563, 9.902], [10.508, 6.348, 12.24], [6.287, 6.99, 10.319], [1.048, 9.253, 6.416], [4.401, 6.578, 8.54], [4.318, 3.546, 9.757], [0.268, 1.223, 5.611], [8.149, 0.275, 12.035], [9.171, 1.807, 7.597], [7.974, 6.078, 5.483], [6.618, 10.309, 11.798], [6.774, 4.021, 6.461], [9.333, 6.546, 8.225], [9.575, 8.752, 11.292], [2.059, 8.61, 8.73], [1.782, 9.953, 16.734], [5.366, 3.629, 8.543], [9.35, 6.61, 9.832], [2.837, 3.448, 9.103], [5.144, 7.666, 9.433], [8.251, 4.642, 6.262], [4.383, 2.316, 10.841], [8.022, 6.721, 12.158], [0.41, 1.664, 15.243], [6.03, 10.327, 8.666], [4.247, 4.987, 6.498], [6.314, 0.086, 10.225], [10.263, 1.562, 8.75], [2.539, 8.763, 10.248], [8.074, 7.434, 7.67], [4.642, 2.486, 6.244], [9.298, 1.867, 5.977], [9.106, 3.44, 5.54], [2.884, 1.244, 12.952], [2.879, 0.58, 6.151], [9.571, 10.38, 11.373], [1.476, 6.213, 11.572], [4.71, 0.629, 8.126], [7.489, 8.835, 5.556], [4.108, 3.72, 13.015], [4.408, 0.924, 6.536], [1.693, 7.702, 11.062], [3.375, 2.537, 12.128], [7.22, 0.104, 7.613], [4.2, 5.188, 12.28], [5.75, 8.758, 8.429], [9.016, 5.047, 7.651], [2.831, 7.26, 6.595], [1.952, 3.065, 11.513], [2.294, 10.175, 10.976], [1.318, 0.357, 6.532], [1.547, 7.996, 7.322], [1.543, 3.653, 10.057], [2.737, 5.86, 12.524], [1.33, 5.232, 10.29], [7.268, 7.373, 6.237], [4.265, 6.544, 6.918], [6.404, 8.742, 12.254], [5.257, 3.793, 6.93], [1.049, 0.831, 8.068], [6.497, 7.153, 11.913], [5.643, 7.14, 6.276], [7.098, 10.354, 6.001], [5.658, 0.552, 12.86], [4.106, 8.411, 10.418], [0.276, 7.023, 7.605], [1.836, 0.068, 12.5], [4.408, 4.879, 10.696], [0.239, 2.95, 9.436], [8.124, 0.929, 5.339], [9.37, 7.138, 11.37], [2.344, 10.137, 20.669], [0.521, 2.04, 23.924], [0.521, 7.295, 23.922], [5.774, 3.194, 24.345], [0.524, 9.96, 18.89], [7.744, 1.074, 16.871], [9.275, 8.445, 24.346], [9.272, 9.88, 22.818], [0.592, 6.16, 20.138], [2.101, 2.138, 20.321], [2.266, 8.443, 24.348], [7.521, 7.297, 23.927], [7.52, 0.791, 22.337], [4.02, 0.791, 22.335], [2.271, 4.629, 22.825], [5.772, 8.444, 24.354], [9.272, 6.003, 24.295], [5.71, 10.256, 20.725], [3.781, 0.09, 18.552], [2.225, 4.898, 20.447], [2.791, 8.889, 15.339], [0.423, 0.953, 20.285], [7.499, 6.25, 20.274], [4.653, 8.604, 14.652], [7.524, 3.517, 22.53], [4.021, 6.042, 22.34], [0.524, 6.034, 22.342], [9.21, 10.172, 20.677], [0.523, 3.508, 22.533], [4.02, 7.293, 23.926], [5.768, 0.753, 24.292], [2.27, 9.878, 22.817], [0.259, 0.429, 12.338], [0.521, 8.758, 22.524], [2.274, 6.001, 24.296], [5.773, 4.634, 22.821], [8.793, 2.583, 16.044], [2.335, 8.985, 18.876], [5.873, 2.172, 20.289], [5.771, 9.882, 22.822], [9.275, 4.632, 22.824], [9.328, 8.935, 18.361], [7.635, 10.105, 18.494], [9.328, 4.968, 20.773], [4.043, 1.162, 20.301], [9.313, 2.293, 20.64], [2.269, 3.19, 24.353], [7.403, 6.01, 14.714], [4.021, 3.516, 22.536], [4.662, 5.915, 15.558], [3.962, 2.822, 18.828], [4.252, 6.269, 20.241], [6.81, 6.991, 17.198], [9.27, 0.75, 24.29], [4.022, 8.765, 22.537], [0.52, 0.784, 22.338], [0.154, 4.695, 18.787], [4.545, 5.44, 18.343], [7.52, 6.043, 22.342], [5.408, 6.206, 12.688], [7.415, 0.742, 20.217], [9.272, 3.192, 24.35], [5.769, 6.002, 24.295], [7.66, 4.734, 18.964], [7.522, 2.047, 23.92], [5.94, 3.508, 18.775], [7.52, 8.765, 22.536], [2.27, 0.748, 24.289], [4.02, 2.043, 23.921], [1.936, 3.451, 18.715], [2.595, 7.463, 20.191], [3.504, 7.966, 17.458], [10.107, 3.482, 14.975], [0.858, 7.369, 18.457], [0.197, 2.179, 18.494], [0.655, 0.942, 16.814], [5.859, 7.353, 20.147], [5.405, 10.227, 14.507], [9.959, 5.0, 15.994], [3.96, 1.325, 17.175], [1.796, 7.118, 15.711], [2.003, 9.44, 13.643], [9.563, 7.696, 16.771], [5.708, 4.793, 20.668], [4.005, 0.376, 15.583], [7.785, 2.276, 18.647], [0.393, 6.505, 16.737], [9.065, 7.402, 19.752], [1.194, 3.796, 14.478], [6.868, -0.026, 15.475], [6.404, 5.837, 16.034], [9.184, 3.546, 19.341], [2.301, 2.157, 17.108], [3.466, 6.193, 17.008], [6.595, 4.26, 16.694], [9.227, 3.629, 13.572], [5.709, 1.908, 17.254], [9.506, 10.545, 16.907], [2.097, 5.092, 17.336]]}, "run_times": ["melt and quench of 2 cells with the learned potential PET-MAD, 64 runs (171 atoms): 2,274 to 5,690 s each on 4 vCPUs (AMD EPYC, Intel Xeon).", "r²SCAN relaxation, 128 runs (171 atoms): 137 to 883 s each on 16 vCPUs (AMD EPYC, Intel Xeon).", "HSE06 single point, 3 runs (171 atoms): 1,009 to 1,162 s each on 16 vCPUs (AMD EPYC)."]}